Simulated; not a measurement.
{"series": "adsorption of a growth species, as the crystal changes (reaction: GaCl(g) → GaCl*; face: (10-10); cover: none)", "what_changes": "the crystal", "about": "These values are gathered from the members' own records, and the series may have further members that aren't given here. A pair of members is compared in the methods that have both. The methods disagree on it if two put it in opposite orders, each by more than any stated margin, and it's otherwise too close to tell if one is within that margin. Signs are counted likewise. A percentage is null where the mean size is within the margin. Agreement between methods doesn't show that they're right.", "quantities": [{"quantity": "the adsorption energy, in eV", "methods_and_checks": ["Plane-wave PAW DFT on slabs in the DFT code, with no zero-point terms. A learned potential proposed the structures, r²SCAN+rVV10 converged them, and any other method is a single point on those. This sort of step hasn't been checked against measurements. Where 17 of our saddles' energies from the gas were set against experiments, mostly for small molecules on silicon and metals, r²SCAN+rVV10 was off by 0.38 eV on average (70% of their mean size), and too low in 16. On the same structures the error was 0.30 eV (55%) in rev-vdW-DF2, 0.28 eV (51%) in RPBE. RPBE has no dispersion term, so can put a state that dispersion binds, as it does a large adsorbed molecule, far too high. The methods' agreement is therefore also counted without it."], "members": [{"member": "AlN", "r²SCAN+rVV10": -2.5, "HSE06-D3(BJ)": -2.59, "rev-vdW-DF2": -2.19, "RPBE": -1.55, "ωB97M-V": -2.41}, {"member": "GaN", "r²SCAN+rVV10": -2.12, "HSE06-D3(BJ)": -2.21, "rev-vdW-DF2": -1.8, "RPBE": -1.15, "ωB97M-V": -2.08}, {"member": "InN", "r²SCAN+rVV10": -2.38, "HSE06-D3(BJ)": -2.45, "rev-vdW-DF2": -1.99, "RPBE": -1.4}], "agreement": {"margin": 0.03, "all methods but RPBE": {"on_each_member's_sign": {"agree": 3, "disagree": 0}, "on_each_pair's_order": {"agree": 3, "disagree": 0}}, "all methods": {"on_each_member's_sign": {"agree": 3, "disagree": 0}, "on_each_pair's_order": {"agree": 3, "disagree": 0}}, "HSE06-D3(BJ) against r²SCAN+rVV10": {"on_each_member's_sign": {"agree": 3, "disagree": 0}, "on_each_pair's_order": {"agree": 3, "disagree": 0}, "mean_difference": -0.0833, "mean_absolute_difference_as_percent_of_the_mean_size": 3.6, "mean_absolute_difference_in_changes_between_members_as_percent_of_their_mean_size": 5.3}, "rev-vdW-DF2 against r²SCAN+rVV10": {"on_each_member's_sign": {"agree": 3, "disagree": 0}, "on_each_pair's_order": {"agree": 3, "disagree": 0}, "mean_difference": 0.34, "mean_absolute_difference_as_percent_of_the_mean_size": 14.6, "mean_absolute_difference_in_changes_between_members_as_percent_of_their_mean_size": 21.1}, "ωB97M-V against r²SCAN+rVV10": {"on_each_member's_sign": {"agree": 2, "disagree": 0}, "on_each_pair's_order": {"agree": 1, "disagree": 0}, "mean_difference": 0.065, "mean_absolute_difference_as_percent_of_the_mean_size": 2.8, "mean_absolute_difference_in_changes_between_members_as_percent_of_their_mean_size": 13.2}, "RPBE against r²SCAN+rVV10": {"on_each_member's_sign": {"agree": 3, "disagree": 0}, "on_each_pair's_order": {"agree": 3, "disagree": 0}, "mean_difference": 0.967, "mean_absolute_difference_as_percent_of_the_mean_size": 41.4, "mean_absolute_difference_in_changes_between_members_as_percent_of_their_mean_size": 7.9}}}]}